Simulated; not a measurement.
{"material": "A free film of monoclinic (P2₁/c) Hf0.5Zr0.5O2 with (111) faces, 5 layers of cations thick, at its crystal's own lattice, with 4 × (HF taken up) on each face of the cell", "series": ["A free film of monoclinic (P2₁/c) Hf0.5Zr0.5O2 with (111) faces, 5 layers of cations thick, at its crystal's own lattice, with both faces ended alike. What changes is the ending.", "A free film of a compound in the phase monoclinic (P2₁/c) with (111) faces, 5 layers of cations thick, at its crystal's own lattice, with 4 × (HF taken up) on each face of the cell. What changes is the compound.", "A free film of Hf0.5Zr0.5O2 with faces that come from the fluorite cube's {111}, 5 layers of cations thick, at its crystal's own lattice, with 4 × (HF taken up) on each face of the cell. What changes is the phase and its face.", "A free film of monoclinic (P2₁/c) Hf0.5Zr0.5O2 with (111) faces, 5 layers of cations thick, at its crystal's own lattice, with n × (HF taken up) on each face of the cell. What changes is the number n."], "method": "Plane-wave PAW DFT in VASP 6.6.1, with static nuclei and a 600 eV cutoff, on a neutral periodic film of Zr10Hf10O40F8H8 with 14 Å of vacuum and a dipole correction. It was cut from the crystal's r²SCAN+rVV10 structure (indexed on a cell of 5.107, 5.209 and 5.268 Å at 90.0°, 99.2° and 90.0°), with a face of 7.295 × 7.409 Å at 115.0°. Hf and Zr fill alternate planes, which cross the film. Energies are on a 1×2 k-mesh that is shifted off Γ. Levels are on a 2×2 one with Γ, which can miss a band's edge, and so are HSE06's energies, as differences from r²SCAN+rVV10's. One-shot HSE06 is HSE06's energy and levels on r²SCAN+rVV10's orbitals, without self-consistency. There is no vibrational energy, substrate or electrode. The learned potential PET-MAD, with an electrostatic term of ours, relaxed 1556 arrangements of a face on 1 cut of the crystal, with the inside held, and then 48 whole films. It also relaxed 3 starts made from the forms that like films take at another thickness or strain, in a smaller cell or in a like compound, or from its own with Hf and Zr exchanged. This film comes from such a start. With steps from PET-MAD, r²SCAN+rVV10 relaxed 8 structures, and this is the lowest that keeps the phase. The others ended +0.02, +0.08, +0.09, +0.11, +0.28, +0.29 and +0.34 eV from it. No larger cell was searched, and no other phase unless this film or a like one fell into it. Every atom was free, with no symmetry. The other functionals' values are single points on that structure and on its crystal's. By our own marks, a film keeps its phase if at most a twentieth of its middle layers' bonds break, as few are new, and as vectors they lie within 0.42 Å of the crystal's on average. A bond that moves by over 1.2 Å counts as broken.", "known_errors": ["We have no measured energy for this sort of ending.", "The crystals' ionisation energies in HSE06, one-shot or self-consistent, against 9 from photoemission on oxides and GaN: 7% off on average (our mark is 10%), and 3 are too large in size; the changes between them are 71% off (mark 50%), and 24 of 27 go the right way. This missed our marks.", "A search with twice the effort, from another seed, found a lower form, by over 0.02 J/m², in 3 of 34 films with an ending or moved ions that keep their phase. The largest gain was 0.09 J/m², or 8% of their mean surface energy.", "The records give the forms so found, but a film with no such start may have missed as much.", "With hydrogen on the faces, the levels depend on which of several nearly tied arrangements is lowest. In 33 of our first 94 watered films with several forms, those within 0.1 eV of each other differed by over 0.5 eV in the vacuum's step, and by up to 1.9 eV, or 30% of an ionisation energy.", "In PBEsol, Quantum ESPRESSO's energies for each area differ from VASP's by 1.1% on average, in 82 of our bare films.", "On average over the 306 of our bare Hf0.5Zr0.5O2 films that had both, one-shot HSE06 differs from self-consistent HSE06 by 0.2% in the energy for each area, +0.05 eV (+0.6%) in the ionisation energy and +0.13 eV (+2.4%) in the gap."], "thickness_at_the_crystal's_density_nm": 1.41, "r²SCAN+rVV10_phase": "Of the 56 bonds that its middle has as cut, it has broken 0, and it has made 0 new. As vectors they lie 0.03 Å from the crystal's. The coordination there is 6.7. So it keeps its phase.", "energies": {"about": "The film's energy over that of its crystal and the gases, for the area of its two faces, so it's their mean. The cell takes up 8 HF, as free molecules at 0 K.", "surface_energy_J_per_m2": {"r²SCAN+rVV10": -0.841, "r²SCAN": -0.916, "PBEsol": -0.833, "LDA": -1.09, "one-shot HSE06": -0.783}, "the_compound's_usual_phase": "monoclinic (P2₁/c)", "the_film's_energy_over_that_phase's_crystal_and_the_gases_meV_per_cation": {"r²SCAN+rVV10": -257.2, "r²SCAN": -279.9, "PBEsol": -254.6, "LDA": -333.1, "one-shot HSE06": -239.4}, "coverage": "8.17 × (HF taken up) per nm²", "energy_of_the_change_from_the_bare_film_eV": {"for": "each (HF taken up)", "r²SCAN+rVV10": -1.899, "r²SCAN": -1.778, "PBEsol": -1.66, "LDA": -2.039, "one-shot HSE06": -1.588, "methods_agree_on_the_sign": "yes"}}, "r²SCAN+rVV10_stress": {"about": "The film's stress beyond its crystal's, as the mean of its two faces. It's positive where a face would shrink, and x is along the cell's first axis.", "surface_stress_N_per_m": {"xx": -1.32, "yy": -0.33, "xy": -0.1}}, "levels_eV": {"the_top's_vacuum_over_the_bottom's": {"r²SCAN+rVV10": 0.04, "r²SCAN": 0.04, "PBEsol": 0.05, "LDA": 0.04}, "about_the_edges": "Against the vacuum beside each face. The film's own edges are its last filled and first empty levels, wherever in the film they lie. The crystal's edges are those of the bulk, placed by the mean potential at the middle layers' cations, so they leave out surface states and confinement.", "the_film's_own_edges": {"r²SCAN+rVV10": {"top": {"ionisation_energy": 7.88, "electron_affinity": 3.51}, "bottom": {"ionisation_energy": 7.83, "electron_affinity": 3.47}, "gap": 4.36}, "one-shot HSE06": {"top": {"ionisation_energy": 8.62, "electron_affinity": 3.06}, "bottom": {"ionisation_energy": 8.57, "electron_affinity": 3.01}, "gap": 5.56}}, "the_crystal's_edges": {"r²SCAN+rVV10": {"top": {"ionisation_energy": 7.88, "electron_affinity": 3.61}, "bottom": {"ionisation_energy": 7.84, "electron_affinity": 3.57}, "gap": 4.27}, "one-shot HSE06": {"top": {"ionisation_energy": 8.61, "electron_affinity": 3.17}, "bottom": {"ionisation_energy": 8.57, "electron_affinity": 3.12}, "gap": 5.45}}, "change_in_the_crystal's_ionisation_energy_from_the_bare_film_as_the_faces'_mean": {"r²SCAN+rVV10": 0.58, "one-shot HSE06": 0.58, "methods_agree_on_the_sign": "yes"}}, "r²SCAN+rVV10_structure": {"about": "Coordinations are Hoppe's effective ones, with their weighted bond lengths. An anion's charge is Bader's, with its hydrogens'. A face's anions are those down to 1.2 Å under its outer layer of cations.", "space_group_within_0.05_A": "P1", "its_cut_leaves_two_like_faces": true, "the_crystal": {"coordination": 6.7, "bond_A": 2.134, "bader_charge_e": 2.66, "anions": ["4 O on 3 cations at 2.09 Å, -1.31 e", "4 O on 4 cations at 2.20 Å, -1.36 e"]}, "layers_of_cations_from_the_top": {"coordination": [6.6, 6.7, 6.7, 6.7, 6.6], "bond_A": [2.106, 2.135, 2.135, 2.135, 2.107], "bader_charge_e": [2.71, 2.66, 2.66, 2.66, 2.71]}, "spacings_between_them_A": [2.829, 2.829, 2.83, 2.823], "their_changes_from_the_crystal's_percent": [0.2, 0.2, 0.2, 0.0], "each_face's_anions_and_any_foreign_ones_inside": {"top": ["3 F on 1 cation at 1.99 Å, -0.74 e", "1 F on 2 cations at 2.07 Å, -0.76 e", "3 O on 3 cations at 2.08 Å, -1.30 e", "2 O on 4 cations at 2.19 Å, -1.35 e", "1 OH on 2 cations at 2.13 Å, -0.64 e", "1 OH on 3 cations at 2.26 Å, -0.68 e", "1 OH2 on 1 cation at 2.20 Å, +0.05 e"], "bottom": ["3 F on 1 cation at 2.00 Å, -0.74 e", "1 F on 2 cations at 2.08 Å, -0.77 e", "2 O on 3 cations at 2.07 Å, -1.29 e", "2 O on 4 cations at 2.19 Å, -1.35 e", "1 OH on 2 cations at 2.13 Å, -0.64 e", "1 OH on 3 cations at 2.25 Å, -0.67 e", "1 OH2 on 1 cation at 2.17 Å, +0.06 e"]}, "cell_A": [[7.295, 0.0, 0.0], [-3.13, 6.715, 0.0], [0.0, 0.0, 29.4]], "fractional_positions": {"F": "0.7932 0.0048 0.7615; 0.2334 0.8512 0.7584; 0.7198 0.4834 0.7505; 0.5432 0.0405 0.7094; 0.0164 0.0987 0.2897; 0.8442 0.6688 0.2513; 0.3252 0.3049 0.2423; 0.7586 0.1359 0.2385", "H": "0.5694 0.6985 0.7607; 0.9878 0.3522 0.7590; 0.3739 0.7478 0.7581; 0.4478 0.3004 0.7529; 0.1186 0.8511 0.2487; 0.1771 0.4032 0.2441; 0.5735 0.7970 0.2431; 0.9978 0.4821 0.2415", "O": "0.4339 0.6543 0.7485; 0.3294 0.2499 0.7334; 0.9997 0.3619 0.7262; 0.9398 0.8447 0.7023; 0.1839 0.6812 0.6745; 0.5753 0.5174 0.6679; 0.1257 0.1785 0.6628; 0.8014 0.2843 0.6522; 0.6824 0.9031 0.6393; 0.3444 0.0142 0.6290; 0.9006 0.6653 0.6190; 0.3002 0.5047 0.6140; 0.5394 0.3398 0.5791; 0.9352 0.1662 0.5719; 0.4880 0.8288 0.5655; 0.1524 0.9346 0.5549; 0.0572 0.5615 0.5413; 0.7145 0.6713 0.5326; 0.2626 0.3233 0.5244; 0.6627 0.1646 0.5189; 0.9009 0.9945 0.4821; 0.3008 0.8302 0.4754; 0.8476 0.4825 0.4693; 0.5118 0.5929 0.4599; 0.4153 0.2192 0.4464; 0.0743 0.3250 0.4363; 0.6290 0.9897 0.4279; 0.0242 0.8193 0.4219; 0.2652 0.6547 0.3872; 0.6631 0.4869 0.3811; 0.2172 0.1381 0.3725; 0.8899 0.2523 0.3612; 0.7635 0.8688 0.3496; 0.4383 0.9765 0.3389; 0.9896 0.6407 0.3330; 0.3808 0.4759 0.3268; 0.6252 0.3128 0.2984; 0.5613 0.7844 0.2758; 0.2401 0.9002 0.2673; 0.1190 0.4926 0.2571", "Hf": "0.2447 0.9841 0.6980; 0.8305 0.0599 0.6959; 0.6249 0.6512 0.6016; 0.1852 0.7204 0.5988; 0.9834 0.3035 0.5055; 0.5489 0.3788 0.5036; 0.3479 0.9638 0.4101; 0.9089 0.0314 0.4053; 0.2690 0.6890 0.3136; 0.7103 0.6138 0.3122", "Zr": "0.8547 0.5424 0.6898; 0.2973 0.4679 0.6884; 0.6553 0.1252 0.5958; 0.2153 0.1919 0.5909; 0.0150 0.7778 0.4976; 0.5794 0.8522 0.4956; 0.3784 0.4346 0.4024; 0.9384 0.5037 0.3995; 0.7351 0.0953 0.3047; 0.3194 0.1708 0.3027"}}, "run_times": ["a crystal's r²SCAN+rVV10 relaxation in VASP, with steps from PET-MAD (12 atoms): 255 s on 16 vCPUs (AMD EPYC).", "a search of the faces with the learned potential PET-MAD, 5 runs (60 to 76 atoms): 207 to 1,203 s each on 16 vCPUs (AMD EPYC, Intel Xeon).", "a film's r²SCAN+rVV10 relaxation in VASP, with steps from PET-MAD, 9 runs (60 to 76 atoms): 554 to 2,006 s each on 16 vCPUs (AMD EPYC, Intel Xeon).", "relaxations with the learned potential PET-MAD, 4 runs (60 to 76 atoms): 35 to 81 s each on 8 vCPUs (AMD EPYC, Intel Xeon).", "a film's single points in VASP, in r²SCAN+rVV10, r²SCAN, PBEsol and the LDA, with Bader's charges by critic2, 2 runs (60 to 76 atoms): 1,154 to 1,523 s each on 16 vCPUs (AMD EPYC, Intel Xeon).", "a film's one-shot HSE06 single point in VASP, after one in r²SCAN+rVV10 (76 atoms): 1,413 s on 32 vCPUs (AMD EPYC).", "a crystal's single points in VASP, in r²SCAN+rVV10, r²SCAN, PBEsol and the LDA, with Bader's charges by critic2 (12 atoms): 268 s on 8 vCPUs (AMD EPYC).", "a crystal's one-shot HSE06 single point in VASP, after one in r²SCAN+rVV10, 2 runs (12 atoms): 210 to 264 s each on 8 vCPUs (AMD EPYC).", "a crystal's single points in VASP, in r²SCAN+rVV10, r²SCAN, PBEsol and the LDA, with Bader's charges by critic2 (12 atoms): 322 s on 16 vCPUs (AMD EPYC).", "a film's one-shot HSE06 single point in VASP, after one in r²SCAN+rVV10 (60 atoms): 1,545 s on 16 vCPUs (AMD EPYC).", "a molecule's r²SCAN+rVV10 relaxation in VASP, and its single points in the other functionals (2 atoms): 496 s on 16 vCPUs (AMD EPYC)."]}